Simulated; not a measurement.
{"material": "amorphous Hf₀.₉Zn₀.₁O₁.₁₆N₀.₅ on 4H-SiC", "family": "amorphous insulators on GaN and silicon carbide", "design": {"channel": "4H-SiC", "host": "Hf", "guest": "Zn", "share": 0.1, "nitrogen": 0.3}, "what": "band alignment of amorphous Hf₀.₉Zn₀.₁O₁.₁₆N₀.₅ on 4H-SiC(0001)", "method": "The line-up is the mean of 10 stacks in r²SCAN, and the insulator's edges are the median of 6 vibrating cells in dielectric-dependent PBE0. All were quenched with the learned potential PET-MAD. The channel's edges are HSE06's, with spin–orbit coupling. The code is our DFT code, but for the channel's lattice and spin–orbit shift and the permittivity, which are VASP's. The interfaces are abrupt, with no interlayer. A stack has a gap if r²SCAN gives it over 0.3 eV at its one k-point. The others are averaged in, and the barriers are unsound if they are the majority. The optical permittivity is from r²SCAN in VASP.", "check_against_measurements": {"summary": "Barriers for holes were compared with 18 photoemission values from three groups, mostly of simple oxides on GaN. A change of insulator within one group's values was 0.63 eV off, against 1.03 eV for predicting no change, but among the metal oxides alone it was hardly better than predicting no change. Barriers for electrons failed the same check (1.6 eV off, no better than no change), and oxynitrides, the interface's own dipole and the other properties are unchecked.", "properties": {"barrier for holes": {"bar": "missed, with an error in a change of 0.63 eV, where 0.5 was allowed and predicting no change gives 1.03", "least_change_taken_as_resolved": "0.65 eV"}}, "failed": {"barrier for electrons": "an error in a change of 1.63 eV, against a bar of 0.50 and 1.60 for predicting no change"}}, "known_limit": "Against 12 measured cases on GaN and SiC, ten of this method's conduction edges were within about 0.8 eV, as often high as low. MgO's was about 3 eV too low, and that of an oxide of Al and Ti 1.5 eV too high. So a change in the barrier for electrons between insulators was no better than predicting none.", "caveats": ["By our own rule, a cell is partly crystallised if its cations' strongest Bragg peak is over half a perfect crystal's. Glassy ones have 0.15 to 0.4 of it, and some lie between.", "The hybrid's gaps of these glasses can miss those of real films by about 2 eV either way. Silica's is 9.9 eV against a measured 8.9 (Afanas'ev and Stesmans, 2000), and MgO's barriers on GaN are 2.3 eV for holes and 0.1 for electrons, against a measured 1.2 and 2.8 (Supardan and colleagues, 2019)."], "against_photoemission": "This very pair wasn't compared. In the check's HfO₂ on 4H-SiC, the insulator's conduction edge over the channel's valence edge is 0.23 eV above one group's measured value, and the barrier for holes is 0.57 eV above one group's measured value. Nitrogen moves the valence edge, and this design may miss by another amount.", "percent_of_stacks_with_a_gap": 100.0, "channel_gap_ev": 3.137, "values": {"electron_barrier_ev": 0.19, "hole_barrier_ev": 0.984, "insulator_gap_ev": 4.311, "density_g_cm3": 9.276, "optical_permittivity": 5.046}, "standard_errors_of_sampling": {"electron_barrier_ev": 0.14, "hole_barrier_ev": 0.085, "insulator_gap_ev": 0.147, "density_g_cm3": 0.098, "optical_permittivity": 0.054}, "partly_crystallised_but_counted_with_the_rest": {"stacks": "2 of 10", "cells_of_the_glass": "0 of 6"}, "definitions": "The barrier for holes is the channel's valence edge less the insulator's, and that for electrons is the insulator's conduction edge less the channel's. By our own rule, the glass's valence edge passes over one filled level for every 20 anions, which in oxides usually puts it 0.2 to 0.7 eV under the highest, and with nitrogen can put it further. Its conduction edge passes over up to as many empty levels that are spread over fewer than ten atoms.", "run_times": ["r²SCAN and HSE06 on the channel's crystal in our DFT code (8 atoms): 8 s on 16 vCPUs (Intel Xeon).", "melt, quench and vibrations of the glass with PET-MAD, 6 runs (106 atoms): 1,632 to 2,166 s each on 4 vCPUs (AMD EPYC).", "r²SCAN relaxation of the glass in our DFT code, 6 runs (106 atoms): 338 to 755 s each on 16 vCPUs (Intel Xeon).", "levels of the glass in our DFT code, once with HSE06 and twice with dielectric-dependent PBE0, 6 runs (106 atoms): 759 to 1,312 s each on 16 vCPUs (Intel Xeon).", "melt and quench of the insulator on the channel with PET-MAD, 10 runs (279 atoms): 999 to 1,825 s each on 16 vCPUs (AMD EPYC).", "r²SCAN relaxation of the stack in our DFT code, 10 runs (375 atoms): 282 to 526 s each on 16 vCPUs (Intel Xeon)."]}